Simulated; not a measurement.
{"formula": "ThAu2Ge2", "space_group": "I4/mmm", "property": "orbital make-up of the electronic states", "method": {"name": "r²SCAN, with Löwdin's projections of the states", "program": "our DFT code", "known_error": "In our tests on 61 crystals, our DFT code and VASP agreed within 0.05 eV on a centre and 1 point on a share nine times in ten, but another choice of orbitals often changes a share by 10 to 60% of itself, and typically moves a centre by 0.1 eV, or by 0.3 for an early metal's d and 0.7 for a metal's p."}, "notes": ["Our DFT code projects the states on free atoms' orbitals, made orthogonal by Löwdin's method, and our own script averages over energy, so counts and shares are approximate.", "A shell's centre is the mean energy of the middle 80% of its filled states, over all its element's atoms, and its marks are the means around their 10% and 90% points. Its count includes its share of the bonds, so a formally empty shell has one too.", "Energies are from the Fermi level, and states are counted down to −12 eV, or −17 for Th 6d, Ge 4s and Ge 4p. A shell may have gaps between its marks, so its centre is a mean and needn't be a level. Weight in a distant band can pull a mark far out, and the centre too.", "Densities of states are of both spins, and are converged to about 5%, except beside narrow peaks and in dips. Those at the Fermi level are averaged over about 0.1 eV, so beside a steep edge they take in its tail.", "The rest of the states lies in shells that aren't named, such as most elements' outer s, or in no orbital, as between the atoms. Most metals' empty p shells aren't projected on, so their neighbours' counts and shares take in part of that weight.", "The d shell of Th is wide enough to take in part of the neighbours' states, so its weight in the filled states and at the Fermi level can be too high.", "The f shell of Th is empty in the free atom, so its count is mixed in from other states, and its weight in the filled states and at the Fermi level depends much on the projection.", "These states are calculated without spin–orbit coupling, which would split Au 5d, Th 5f and Th 6d."], "structure": {"cell": {"a": 4.454, "c": 10.298}, "sites": [["Th", "2a", 0, 0, 0], ["Au", "4d", 0, 0.5, 0.25], ["Ge", "4e", 0, 0, 0.3831]], "relaxed_in": "r²SCAN", "starting_structure": "a calculated one from the Materials Project"}, "values": {"filled_shells": {"Th 6d": {"electrons_per_atom": 2.7, "centre_eV": -3.33, "lower_mark_eV": -8.7, "upper_mark_eV": -0.8}, "Th 5f": {"electrons_per_atom": 0.6, "centre_eV": -1.84, "lower_mark_eV": -6.1, "upper_mark_eV": -0.1}, "Au 5d": {"electrons_per_atom": 9.6, "centre_eV": -5.71, "lower_mark_eV": -7.1, "upper_mark_eV": -3.7}, "Ge 4s": {"electrons_per_atom": 1.4, "centre_eV": -9.69, "lower_mark_eV": -11.8, "upper_mark_eV": -2.9}, "Ge 4p": {"electrons_per_atom": 3.0, "centre_eV": -4.31, "lower_mark_eV": -7.9, "upper_mark_eV": -1.3}}, "states_at_the_fermi_level_per_eV_per_atom": 0.31, "mean_states_per_eV_per_atom_in_ranges_from_the_fermi_level": {"−1.5 to 0 eV": 0.31, "−0.3 to 0 eV": 0.29, "0 to 0.3 eV": 0.31, "0 to 1.5 eV": 1.0}, "shares_at_the_fermi_level_percent": {"Th 5f": 27, "Th 6d": 23, "Ge 4p": 22, "Au 5d": 8, "Ge 4s": 5, "the rest": 14}, "states_at_the_fermi_level_per_eV_per_atom_of_its_element": {"Th 6d": 0.35, "Th 5f": 0.42, "Au 5d": 0.064, "Ge 4s": 0.042, "Ge 4p": 0.17}}, "ground_state": {"method": "r²SCAN", "program": "our DFT code", "energy_above_hull_meV_per_atom": 72, "magnetic_order": "none"}, "notes_on_the_results": {"notes": ["Within 1.5 eV of the Fermi level the density of states, per eV and atom and averaged over about 0.1 eV, is highest (3.71) at the upper end of that range. Within 1.5 eV of the Fermi level it is lowest (0.24) at −0.40 eV."]}, "run_times": {"this_property": ["Our DFT code, r²SCAN single point with density of states (5 atoms, 9×9×9 k-mesh, 16×16×16 k-mesh for the density of states): 37 s on 4 vCPUs (AMD EPYC)."]}}